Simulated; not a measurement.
{"material": "amorphous Zn₆₂Al₃₈ oxide", "nominal_atomic_percent": {"Al": 17.35, "O": 54.34, "Zn": 28.31}, "how_its_cells_were_made": "The learned potential PET-MAD-S 1.6 cooled 6 melts of about 102 atoms (starting temperature 3000 to 3200 K) at 66 to 71 K/ps, with its pressure corrected to DFT's, to 45% of their starting temperature, and then to 300 K in a few ps. VASP, in r²SCAN+rVV10 without spin, then relaxed each glass's atoms and volume at 0 K. Springs kept the hot anions from pairing. So fast a quench leaves more disorder than a real glass has, and the composition may really crystallise or unmix.", "cell": "Number 6 of 6. One cell's values scatter about the glass's.", "atoms_in_the_cell": {"Al": 18, "O": 56, "Zn": 29}, "structure": {"method": "A learned potential's quench, last relaxed in r²SCAN+rVV10 by our DFT code.", "cubic_cell_side_angstrom": 10.672, "positions_angstrom": {"Al": [[6.7, 8.95, 5.48], [3.15, 9.73, 9.44], [2.08, 4.39, 9.43], [9.07, 7.52, 0.32], [1.06, 7.66, 6.5], [8.54, 3.61, 2.49], [5.23, 2.73, 2.6], [9.8, 1.66, 8.49], [7.68, 0.29, 6.82], [8.66, 3.5, 6.61], [5.12, 10.28, 3.34], [0.13, 0.99, 2.79], [8.27, 6.95, 3.21], [1.03, 4.52, 6.26], [3.96, 7.02, 9.85], [3.81, 3.81, 5.5], [6.23, 8.21, 0.99], [6.98, 3.22, 0.08]], "O": [[1.28, 5.02, 2.92], [7.84, 1.92, 6.06], [6.59, 9.45, 10.46], [4.44, 3.07, 6.96], [4.34, 8.53, 8.86], [1.67, 4.76, 7.82], [8.54, 0.46, 8.26], [1.46, 1.16, 4.0], [2.05, 8.22, 3.3], [3.18, 3.01, 9.49], [3.51, 3.2, 2.02], [7.22, 2.69, 3.26], [1.3, 1.56, 1.37], [8.55, 3.75, 0.72], [10.01, 1.35, 10.17], [0.07, 7.19, 0.82], [8.6, 6.3, 9.86], [7.17, 7.43, 7.91], [0.58, 4.3, 10.39], [9.23, 3.32, 8.25], [0.39, 1.42, 7.28], [5.85, 3.8, 1.31], [3.14, 10.66, 7.74], [6.61, 4.12, 9.32], [8.33, 9.38, 6.14], [9.76, 7.67, 3.74], [2.7, 7.99, 6.79], [5.29, 7.89, 5.87], [0.74, 9.3, 5.78], [2.9, 5.58, 10.55], [3.94, 10.13, 4.59], [5.17, 0.99, 2.3], [7.82, 7.62, 1.62], [3.76, 0.34, 10.47], [6.1, 10.16, 6.92], [5.15, 8.9, 2.21], [9.29, 8.96, 10.02], [0.9, 6.16, 5.51], [4.85, 3.12, 4.29], [10.16, 3.78, 5.69], [3.95, 5.56, 5.3], [8.69, 5.24, 3.16], [9.67, 0.53, 4.22], [9.99, 2.62, 2.66], [2.76, 8.19, 0.0], [7.1, 7.3, 4.46], [4.58, 5.9, 8.54], [7.04, 1.49, 10.65], [10.51, 10.14, 1.9], [2.1, 3.52, 5.25], [6.68, 10.17, 4.17], [5.46, 6.85, 0.19], [7.37, 4.59, 6.16], [0.11, 7.55, 7.97], [4.04, 6.37, 2.67], [1.34, 9.87, 9.34]], "Zn": [[3.35, 8.09, 1.86], [10.41, 5.51, 4.02], [2.01, 3.05, 3.24], [0.81, 8.03, 9.77], [0.23, 1.79, 5.4], [7.87, 1.01, 3.91], [5.12, 6.86, 4.16], [6.67, 6.07, 9.38], [10.53, 2.77, 0.71], [2.07, 9.94, 4.35], [9.72, 9.34, 4.8], [9.39, 4.61, 9.68], [8.29, 0.02, 10.2], [5.54, 0.41, 0.4], [4.05, 9.49, 6.45], [6.9, 6.39, 6.33], [6.49, 3.15, 5.19], [0.36, 8.38, 2.4], [3.98, 6.65, 6.92], [1.18, 10.34, 7.42], [4.89, 3.98, 8.58], [0.58, 0.02, 0.21], [6.14, 9.02, 8.56], [2.47, 6.26, 3.96], [4.29, 4.99, 1.3], [8.96, 8.04, 8.23], [3.03, 1.94, 0.58], [1.21, 5.6, 1.1], [3.4, 1.8, 7.96]]}}, "density": {"method": "The volume that VASP's r²SCAN+rVV10 gave after the learned potential's quench.", "known_error": "It was 4% from the measured density (root mean square) in 45 oxide glasses and dense films.", "g_per_cm3": 4.48}, "thermal_conductivity": {"method": "Calculated by the harmonic theory of Allen and Feldman, in r²SCAN+rVV10 without spin, by our plane-wave PAW DFT code. That relaxed the cell's atoms again at its volume, to 0.003 eV/Å, and found its force constants by perturbation theory, at 500 eV and Γ. They were interpolated to 4×4×4 wavevectors, with the long-ranged forces of the Born charges. A mode's diffusivity sums its couplings to the others by the heat flux, and we gave that sum's delta function a Gaussian's standard deviation of 1.1 meV, which is four spacings of the lower half of the modes. The modes have Bose–Einstein statistics, and the structure is frozen at every temperature. Anharmonicity, the long free paths of sound waves, any electrons' heat and a film's interfaces are left out.", "known_error": "It usually reads low, and it failed its check on films. For about 55 bulk oxide glasses at room temperature, it gave a median 0.8 of the measured value, and 0.65 to 1.1 for eight in ten. About a quarter of those were measured as diffusivities, which we multiplied by our own heat capacities. For 19 oxide and nitride films the median was 0.8 too, but that range was 0.5 to 1.6, and it predicted the changes between one laboratory's films no better than assuming none. In–Zn and In–Ga–Zn oxides read 0.45 to 0.75, and no oxide of Hf or Zr could be checked. Other temperatures are nearly unchecked, and the cold values can be much lower still, as Si₃N₄'s was at 100 K.", "at_300_k_w_per_m_k": 0.818, "along_x_y_and_z_at_300_k_w_per_m_k": [0.808, 0.813, 0.833], "by_temperature_w_per_m_k": {"100 K": 0.438, "150 K": 0.588, "200 K": 0.692, "250 K": 0.766, "300 K": 0.818, "400 K": 0.884, "500 K": 0.92, "600 K": 0.943}}, "dielectric_response": {"method": "Perturbation theory in r²SCAN+rVV10 by our DFT code, on a shifted 2×2×2 mesh, with the ions' part from the harmonic modes at Γ. One soft mode can dominate that part in a cell.", "known_error": "These weren't themselves checked against measurements. In 356 oxide cells both constants were a median 2% above those of a method in VASP, whose static constant erred by about 25% against measured oxides. That one was 1.6 to 1.8 times too high for five of nine films with much La or Zr, and only 0.4 to 0.6 of the four highest measured constants, those of Nb₂O₅, SrTa₂O₆, LaLuO₃ and a bismuth borate.", "electronic_dielectric_constant": 3.38, "static_dielectric_constant": 12.9, "mean_born_charges_e": {"Al": 2.67, "O": -1.93, "Zn": 2.06}}, "run_times": ["r²SCAN+rVV10 relaxation, perturbation theory with a field and Allen–Feldman sums in our DFT code (103 atoms): 534 s on 16 vCPUs (AMD EPYC)."]}